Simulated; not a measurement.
{"property": "capture of carriers at a defect's level", "host": "Hf₀.₅Zr₀.₅O₂ in hafnia's polar orthorhombic form, with Hf and Zr in alternate (001) planes", "formula": "HfZrO4", "space_group": "Pc", "defect": "Mg on a site of Hf next to Y on a site of Zr", "symbol": "Mg_Hf–Y_Zr", "level": "(-2/-3)", "method": "Every value is calculated by DFT, and not measured, in our plane-wave PAW DFT code. Each is under its method's name: the screened hybrid HSE06; DD-r²SCAN, which is r²SCAN with a share of 1/ε∞ = 0.205 of unscreened exact exchange; the middle-range hybrid HISS; or plain r²SCAN, whose gap is too narrow. The cell has 144 sites, on r²SCAN's lattice, with one mean-value k-point and smooth cutoffs centred on 510 eV (HSE06 and HISS) and 540 eV (DD-r²SCAN and r²SCAN). Each charge's start came from a search of many sites, shapes and spins in r²SCAN and HSE06, on an earlier build. HSE06 relaxed those starts. To find two states that a downhill path joins, one charge's structure is then given the other charge and relaxed. Each method relaxed both states at those spins, and followed each along the line through the minima, with closed shells kept unpolarised. Lower electronic states were searched for at both minima's structures, and not at the other points. The points take a looser SCF tolerance than the default, which moved a test's energy by under 0.2 meV. Where the carrier leaves its orbital on the defect, the difference of the two curves is extended as a straight line. Levels have Kumagai and Oba's correction (Phys. Rev. B 89, 195205), and count from that method's own band edges. The ions beyond the cell are added, as a second vibration that a point charge displaces, to the relaxation energies, Huang–Rhys factors, light, barriers and cross-sections. Cross-sections follow Alkauskas, Yan and Van de Walle (Phys. Rev. B 90, 075202), on each method's anharmonic curves. All take HSE06's electron–phonon coupling with the bands within 26 meV of the edge, uncorrected for the cell's charge, and a point charge's Sommerfeld factor at HSE06's harmonic mean mass. That analysis is by our own code. There is no spin–orbit coupling, dispersion term, vibrational entropy or narrowing of the gap by vibrations.", "lab_check": {"result": "This kind missed most of the marks that were set before it was compared with measurements. Only its levels passed. The figures are HSE06's, mostly for Si, Ge and GaN, and no gate oxide or silicon nitride was checked.", "levels": "Passed in HSE06 and DD-r²SCAN, and missed in the other two. 55 of 57 were found, and missed by 0.13 eV on average (10% of the gap), and by up to 0.67. DD-r²SCAN's missed by 0.13, HISS's by 0.18 and r²SCAN's by 0.28. Differences within a host missed by 0.14 eV, which is 90% of their mean size, though those over 0.2 eV had the right sign in 93% of pairs. The only three in oxides (Ga₂O₃ and ZnO) were all about 0.4 eV too shallow (34 to 71% of their depth). HSE06's gaps of GaN and AlN are 8% too narrow, and the other hybrids' 5 to 16% too wide. Oxides' gaps may be further off.", "relaxation_energies": "Missed. 20 were too large by 0.17 eV on average (53% of the measured mean), as an offset and not a factor, and the other hybrids' were larger still. In GaN about 0.07 eV of that comes from how the measured ones are defined. Changes within a host were good to 28%, and those over 0.1 eV had the right sign in 96% of pairs. Ten phonon energies were 37% too low, largely as they leave out the ions beyond the cell.", "light": "Missed. All 16 energies were too low, by 0.45 eV on average (17%; DD-r²SCAN's missed by 12% and HISS's by 11%) and by up to 1.3 in ZnO, though changes over 0.2 eV within a host all had the right sign. Ten widths in GaN were within 11% on average, but their order was unreliable.", "cross_sections": "Missed badly. 30 of 44 got a value. The 16 that release under three times their relaxation energy were off by a median factor of 10, and by up to 10⁵. The other 14 were off by a median factor of about 6,000, and by up to 10¹⁰ or more, nearly all too low, as were all 7 at attractive centres.", "barriers": "Missed. The cross-sections' own had a value for only 11, which missed by 0.02 eV on average, or as much as their size. Of the 16 classical barriers on the curves, 8 were under 0.1 eV, and the rest were 0.12 to 2.3 eV. So a high barrier or a small cross-section here doesn't show that the real capture is slow."}, "known_error": "A random sample, of 69 levels of 25 defects, was repeated in HSE06 in a cell about twice as large, at one k-point. In gaps over 2 eV the levels moved by 0.3% of the gap on average, the relaxation energies by 1.5% of their mean and the barriers by 5% of theirs. In narrower gaps those were 1.3%, 7% and 27%, the last mostly in a few cases. Cross-sections typically moved under twofold, but at worst by over 10⁵ (in Ge). By the later, fuller set of those repeats, about one in nine distances between the minima, and one in seven Huang–Rhys factors, moved by 10% or more. Searching 26 crossings in all coordinates changed their barriers by about 20% of their mean, and lowered 5 by over 0.1 eV. In a small cell, VASP's HSE06 repeated 172 sums of the two relaxation energies to 0.3% of their mean in the wider gaps, and to 0.5% in the narrower. In one more it ended in another electronic state, and was 55% higher. A barrier that rests on an extended curve is rough. Searching 61 defects again, with three times the random moves, found a lower state at 7 of their 183 stable charges (4%).", "definitions": "Q is the mass-weighted distance along the straight line from the higher charge's minimum (x = 0) to the lower's (x = 1). A charge's relaxation energy is its energy at the other's structure above its own minimum. Its phonon energy is from the cell's curvature along Q about that minimum, and its Huang–Rhys factor counts the phonons in its relaxation. A barrier on the curves is the least classical energy at which the two states meet, with the carrier at its band's edge. Tunnelling or a crossing off the line can make a real activation energy far lower, and a repulsive centre's field adds to it. Marcus's is (released − λ)²/4λ, for the mean relaxation energy λ, where the two are within twofold. A capture is inverted if it releases more than the final charge's relaxation energy. Light's energies are vertical ones, between the level and that band's edge. They're given where they lie in the gap and both charges keep the carrier on the defect, and don't show that it glows. A width is at half height, for a Gaussian. It takes one vibration along the line for all those in the cell, and so is narrower than they would give wherever soft and stiff ones both take part. A cross-section is for direct capture by many phonons alone, into one final structure, and is the coefficient over √(3kT/m), with the density-of-states mass. It leaves out capture through excited or hydrogen-like states, other vibrations, Auger capture and light, so a real one can be far larger. The carrier is taken to be in its band, though many oxides trap holes by themselves. A host's atom between the sites, with an empty site beside it, has sometimes just swung aside by about 1 Å, with its bonds whole. A small v is a vacancy.", "notes_with_values_in_HSE06_unless_they_name_another_method": ["In this host HSE06 traps a hole with no defect, about 0.35 eV from its band's edge. So a defect binds one only by as much as its level is deeper than that.", "Some of these results are doubtful; see the notes after them."], "band_gap_eV": {"HSE06": 5.62, "DD-r²SCAN": 6.33, "HISS": 6.49, "r²SCAN": 4.47}, "level_above_valence_band_eV": {"HSE06": 1.19, "DD-r²SCAN": 1.63, "HISS": 1.78, "r²SCAN": 0.51}, "distance_between_the_minima_u½Å": {"HSE06": 2.78, "DD-r²SCAN": 2.85, "HISS": 2.92, "r²SCAN": 2.38}, "longest_move_of_an_atom_Å": {"HSE06": 0.16, "DD-r²SCAN": 0.17, "HISS": 0.18, "r²SCAN": 0.13}, "part_of_each_relaxation_energy_from_ions_beyond_the_cell_eV": 0.29, "states": [{"charge": -2, "net_spin_μB": 1, "structure_in_HSE06": "One Mg lies on a 7-fold site of Hf, with 7 O at 2.06 to 2.56 Å. One Y lies on a 7-fold site of Zr, with 7 O at 2.15 to 2.36 Å. Those two atoms are 3.85 Å apart.", "relaxation_is_a_rough_one_from_an_extended_curve_in": "HSE06 and r²SCAN", "relaxation_energy_eV": {"HSE06": 1.21, "DD-r²SCAN": 1.29, "HISS": 1.51, "r²SCAN": 0.83}, "phonon_energy_meV": {"HSE06": 33, "DD-r²SCAN": 33, "HISS": 34, "r²SCAN": 30}, "Huang_Rhys_factor": {"HSE06": 32.0, "DD-r²SCAN": 34.0, "HISS": 39.0, "r²SCAN": 22.0}}, {"charge": -3, "net_spin_μB": 0, "structure_in_HSE06": "One Mg lies on a 7-fold site of Hf, with 7 O at 2.08 to 2.57 Å. One Y lies on a 7-fold site of Zr, with 7 O at 2.15 to 2.35 Å. Those two atoms are 3.83 Å apart.", "relaxation_energy_eV": {"HSE06": 1.43, "DD-r²SCAN": 1.49, "HISS": 1.58, "r²SCAN": 1.18}, "phonon_energy_meV": {"HSE06": 38, "DD-r²SCAN": 38, "HISS": 39, "r²SCAN": 39}, "Huang_Rhys_factor": {"HSE06": 34.0, "DD-r²SCAN": 35.0, "HISS": 37.0, "r²SCAN": 27.0}}], "electron_capture": {"reaction": "Mg_Hf–Y_Zr(-2) + e⁻ → Mg_Hf–Y_Zr(-3)", "centre": "repulsive", "energy_released_eV": {"HSE06": 4.42, "DD-r²SCAN": 4.7, "HISS": 4.71, "r²SCAN": 3.96}, "Marcus's_barrier_eV": {"HSE06": 1.82, "DD-r²SCAN": 1.97, "HISS": 1.62, "r²SCAN": 2.17}, "emitted_light_eV": {"HSE06": 2.99, "DD-r²SCAN": 3.21, "HISS": 3.13, "r²SCAN": 2.78}, "its_width_at_0_K_eV": {"HSE06": 0.59, "DD-r²SCAN": 0.59, "HISS": 0.6, "r²SCAN": 0.57}, "absorbed_light_that_frees_the_carrier_eV": {"DD-r²SCAN": 5.99, "HISS": 6.23}, "doubts_on_the_cross_section": "In HSE06 the capture releases over three times its relaxation energy, where one vibration gives far too little, and other routes usually take over.", "direct_multiphonon_cross_section_at_300_K_cm²": {"HSE06": "under 1e-24", "DD-r²SCAN": "under 1e-24", "HISS": "under 1e-24", "r²SCAN": "under 1e-24"}, "in_HSE06": {"coupling_eV_per_u½Å": 0.015, "coupling_taken_at": "Mg_Hf–Y_Zr(-2)", "Sommerfeld_factor_at_300_K": 0.0004}}, "hole_capture": {"reaction": "Mg_Hf–Y_Zr(-3) + h⁺ → Mg_Hf–Y_Zr(-2)", "centre": "attractive", "energy_released_eV": {"HSE06": 1.19, "DD-r²SCAN": 1.63, "HISS": 1.78, "r²SCAN": 0.51}, "barrier_rests_on_an_extended_curve_in": "HSE06, DD-r²SCAN, HISS and r²SCAN", "barrier_on_the_curves_eV": {"HSE06": 0.0, "DD-r²SCAN": 0.02, "HISS": 0.02, "r²SCAN": 0.04}, "Marcus's_barrier_eV": {"HSE06": 0.0, "DD-r²SCAN": 0.01, "HISS": 0.01, "r²SCAN": 0.06}, "emitted_light_eV": {"DD-r²SCAN": 0.34, "HISS": 0.27}, "absorbed_light_that_frees_the_carrier_eV": {"HSE06": 2.63, "DD-r²SCAN": 3.12, "HISS": 3.36, "r²SCAN": 1.69}, "doubts_on_the_cross_section": "A value over 1.7e-14 cm² passes what s-wave scattering allows at 300 K, so it only shows that the capture is very fast.", "direct_multiphonon_cross_section_at_300_K_cm²": {"HSE06": 1.4e-12, "DD-r²SCAN": 9.3e-13, "HISS": 9.8e-13, "r²SCAN": 3.4e-13}, "its_range_among_the_hybrids_in_decades": 0.2, "in_HSE06": {"coupling_eV_per_u½Å": 0.045, "coupling_taken_at": "Mg_Hf–Y_Zr(-2)", "Sommerfeld_factor_at_300_K": 27.0, "coefficient_at_300_K_cm³_per_s": 1e-05, "cross_section_cm²": {"150 K": 3.1e-12, "450 K": 8e-13}, "its_activation_energy_near_300_K_eV": -0.03}}, "agreement_between_methods": {"the_level_lies": {"in the gap's lower half": "HSE06, DD-r²SCAN, HISS and r²SCAN"}, "the_lower_barrier_on_the_curves_is": {"the hole's": "HSE06, DD-r²SCAN, HISS and r²SCAN"}, "the_electron's_capture_is": {"inverted": "HSE06, DD-r²SCAN, HISS and r²SCAN"}, "the_hole's_capture_is": {"not inverted": "HSE06 and r²SCAN", "inverted": "DD-r²SCAN and HISS"}, "range_of_λ_among_the_hybrids_as_percent_of_its_mean": 16}, "atoms_in_HSE06": {"orbital_that_takes_the_carrier": "By Löwdin's projections at x = 0.5 and one k-point, which can make like atoms differ, it has 68% on O2 (mostly p) and 8% on O13 (mostly p), and 3% on the half of the atoms that is furthest from the defect.", "bonds_and_near_distances_that_change_most_Å_from_-2_to_-3": ["Zr1–O2 2.262 → 2.039", "Hf1–O2 2.283 → 2.081", "O15–Zr1 2.206 → 2.361", "O4–Mg1 2.132 → 2.259", "Hf1–O14 2.074 → 2.170", "O7–Mg1 2.193 → 2.284"], "columns": "atom | place at x = 0, in Å from the defect's middle | move to x = 1, in Å | moments at x = 0 and 1, in μB | Bader charges likewise", "nearest_atoms": ["Mg1 | 1.51 0.04 -1.19 | -0.07 -0.14 -0.04 | 0.01 0.00 | 1.77 1.77", "Y1 | -1.51 -0.04 1.19 | -0.02 0.00 0.01 | 0.00 0.00 | 2.27 2.26", "O1 | 0.07 1.06 -0.13 | -0.01 -0.02 -0.01 | 0.00 0.00 | -1.42 -1.42", "O2 | 0.49 -1.59 -2.08 | -0.03 -0.13 -0.01 | 0.80 0.00 | -0.88 -1.41", "O3 | 1.94 -1.04 0.59 | 0.00 -0.01 0.01 | 0.01 0.00 | -1.39 -1.40", "O4 | 2.70 1.37 -0.02 | -0.01 -0.01 -0.01 | 0.00 0.00 | -1.41 -1.40", "O5 | 3.11 -1.08 -2.10 | 0.03 -0.01 -0.02 | 0.04 0.00 | -1.39 -1.40", "O6 | -0.68 -1.88 0.45 | 0.00 0.01 0.01 | 0.00 0.00 | -1.38 -1.38", "O7 | 2.49 1.40 -2.61 | -0.01 -0.01 -0.01 | 0.00 0.00 | -1.42 -1.42", "O8 | -0.12 1.03 2.53 | 0.00 -0.01 0.00 | 0.00 0.00 | -1.40 -1.40", "O9 | -2.70 1.41 -0.12 | -0.01 0.00 0.00 | 0.00 0.00 | -1.41 -1.41", "O10 | -3.39 -1.09 0.40 | -0.02 0.02 0.02 | 0.00 0.00 | -1.38 -1.38", "O11 | -2.18 -1.07 3.15 | 0.00 0.01 0.01 | 0.00 0.00 | -1.39 -1.39", "O12 | -2.85 1.37 2.52 | -0.01 0.01 0.01 | 0.00 0.00 | -1.40 -1.40", "O13 | -2.05 -1.06 -2.06 | -0.10 0.02 0.01 | 0.07 0.00 | -1.36 -1.39", "Hf1 | -1.28 -2.78 -1.29 | 0.08 0.07 -0.05 | 0.00 0.00 | 2.75 2.75", "Zr1 | 1.08 -2.74 -3.94 | -0.04 0.07 0.14 | 0.00 0.00 | 2.72 2.72", "O14 | -2.63 -3.77 -0.06 | 0.01 0.02 -0.01 | 0.00 0.00 | -1.39 -1.39", "O15 | 2.66 -3.72 -5.14 | 0.02 -0.01 0.00 | 0.00 0.00 | -1.39 -1.39"]}, "curves_in_HSE06": {"columns": "x | Q in u½Å | the cell's energy in eV above its own minimum, of Mg_Hf–Y_Zr(-2) | of Mg_Hf–Y_Zr(-3). Brackets mark a point that the curve leaves out, as one charge's electrons are changing their state there or before it, and a dash one that wasn't obtained.", "points": ["-1.64 | -4.56 | 2.604 | 6.827", "-1.20 | -3.34 | 1.400 | 4.904", "-0.78 | -2.18 | 0.598 | 3.339", "-0.38 | -1.05 | 0.140 | 2.079", "0.00 | 0.00 | 0.000 | 1.147", "0.25 | 0.69 | 0.061 | 0.668", "0.50 | 1.39 | 0.243 | 0.308", "0.75 | 2.08 | 0.529 | 0.080", "1.00 | 2.78 | (0.838) | 0.000", "1.33 | 3.71 | (1.054) | 0.158", "1.64 | 4.57 | – | 0.622", "1.95 | 5.41 | – | 1.424", "2.25 | 6.25 | – | 2.627"]}, "host_crystal": {"primitive_cell_Å": ["0.0000 5.0511 0.0000", "-0.0077 0.0000 5.0781", "5.2654 0.0000 -0.0080"], "supercell_matrix": [[-2, 1, -1], [1, -2, -1], [-1, -2, 1]], "nearest_image_Å": 12.5, "means_over_directions_in_r²SCAN": {"optical_permittivity": 4.88, "static_permittivity": 23.6, "mean_longitudinal_optical_phonon_meV": 83}, "masses_of_one_band_and_valley_in_HSE06": {"electron": {"density_of_states": 1.8, "harmonic_mean": 1.8}, "hole": {"density_of_states": 2.5, "harmonic_mean": 1.7}}}, "notes_on_the_results": {"notes_with_values_in_HSE06_unless_they_name_another_method": ["This Mg_Hf–Y_Zr(-2) lies 0.15 eV above the lowest that was found at that charge, and so is metastable. The level between the two charges' lowest states is at 1.34 eV from the valence band's edge.", "Mg_Hf–Y_Zr(-2) is never the lowest charge (a negative U), by at least 0.16 eV: -1 and -3 are equal at 1.50 eV from the valence band's edge.", "In the search for starts this pair at -3 lay above its separated parts at every Fermi level, so there it isn't bound, and would last only while they can't move.", "In DD-r²SCAN the carrier changes its orbital on the defect between the minima. The curves keep to one orbital, so barriers beyond that change are less sure."]}, "run_times": ["HSE06 relaxation and search for lower electronic states in our DFT code, 4 runs (144 atoms): 27 to 60 s each on one H100.", "HSE06 in our DFT code: both charges' relaxations, the points of both curves, and the searches for lower electronic states (144 atoms): 247 s on one H100.", "HSE06 relaxation of the perfect supercell, and band edges in the primitive cell, in our DFT code (144 atoms): 24 s on one H200.", "HSE06 electron–phonon couplings with the band edges in our DFT code (144 atoms): 144 s on one H100.", "DD-r²SCAN in our DFT code: both charges' relaxations, the points of both curves, and the searches for lower electronic states (144 atoms): 269 s on one H100.", "DD-r²SCAN relaxation of the perfect supercell, and band edges in the primitive cell, in our DFT code (144 atoms): 24 s on one H200.", "HISS in our DFT code: both charges' relaxations, the points of both curves, and the searches for lower electronic states (144 atoms): 333 s on one H100.", "HISS relaxation of the perfect supercell, and band edges in the primitive cell, in our DFT code (144 atoms): 34 s on one H200.", "r²SCAN in our DFT code: both charges' relaxations, the points of both curves, and the searches for lower electronic states (144 atoms): 894 s on 32 vCPUs (AMD EPYC 9755).", "r²SCAN relaxation of the perfect supercell, and band edges in the primitive cell, in our DFT code (144 atoms): 17 s on 32 vCPUs (AMD EPYC)."]}